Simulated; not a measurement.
{"formula": "TlAgInCl6", "space_group": "C2", "property": "electric field gradients and quadrupole couplings", "method": {"name": "r²SCAN+rVV10", "program": "dft", "known_error": "In our tests on 74 crystals, none a known magnet or with a U, 83 quadrupole couplings lay typically 10% from the measured ones, but small ones can be far off, and in four salts with nearly degenerate d orbitals Fe's Mössbauer splittings were mostly 1.6 to 3 times too large."}, "notes": ["The gradients are for atoms at rest. Vzz is the tensor's principal value of largest size. A coupling is the size of eQVzz/h, for the isotope's tabulated quadrupole moment Q (Stone, IAEA, INDC(NDS)-0833, 2021). A site's number counts its element's sites in the structure's order.", "Spin–orbit coupling is left out, which can move the gradients at and beside Tl and In. In our tests it moved some heavy elements' by next to nothing, and Bi's in Bi₂Se₃ by over half.", "We haven't compared a gradient at Tl with measurement, so the known error doesn't cover it.", "The gradients are those of the magnetic state, whose order, uneven filling of the orbitals or slight distortion can give a site a gradient or an asymmetry that the structure's symmetry forbids. Where it makes a site's atoms differ, the largest is given. An NQR line leaves out the hyperfine field of that order, which would split it.", "The remaining notes are on the crystal's structure and ground state.", "Without a U, the gap in r²SCAN+rVV10 of a compound with moments on an open d shell can be several times too narrow.", "r²SCAN+rVV10 can choose the wrong magnetic order, or give one to a crystal that really has none."], "values": {"sites": {"Tl": {"Vzz_1e21_V_per_m2": -2.95, "asymmetry": 0.33}, "Ag": {"Vzz_1e21_V_per_m2": -8.78, "asymmetry": 0.1}, "In": {"Vzz_1e21_V_per_m2": -3.95, "asymmetry": 0.73, "isotope": "115In", "quadrupole_coupling_size_MHz": 73.8, "highest_NQR_line_MHz": 11.7}, "Cl1": {"Vzz_1e21_V_per_m2": -13.2, "asymmetry": 0.45, "Vzz_axis": "at 89° to its shortest bond (to Ag)", "isotope": "35Cl", "quadrupole_coupling_size_MHz": 26.0, "highest_NQR_line_MHz": 13.4}, "Cl2": {"Vzz_1e21_V_per_m2": 12.6, "asymmetry": 0.42, "Vzz_axis": "towards a neighbouring In", "isotope": "35Cl", "quadrupole_coupling_size_MHz": 24.9, "highest_NQR_line_MHz": 12.8}, "Cl3": {"Vzz_1e21_V_per_m2": -13.6, "asymmetry": 0.39, "Vzz_axis": "at 89° to its shortest bond (to Ag)", "isotope": "35Cl", "quadrupole_coupling_size_MHz": 26.9, "highest_NQR_line_MHz": 13.8}}}, "structure": {"cell": {"a": 6.931, "b": 11.058, "c": 6.703, "beta": 94.32}, "sites": [["Tl", "2a", 0, 0, 0], ["Ag", "2b", 0, 0.6783, 0.5], ["In", "2b", 0, 0.3343, 0.5], ["Cl", "4c", 0.1274, 0.5131, 0.72], ["Cl", "4c", 0.1722, 0.1978, 0.7428], ["Cl", "4c", 0.196, 0.8332, 0.6957]], "relaxed_in": "r²SCAN+rVV10", "starting_structure": "a calculated one from the Alexandria database"}, "ground_state": {"method": "r²SCAN+rVV10", "program": "dft", "energy_above_hull_meV_per_atom": 59, "magnetic_order": "antiferromagnetic"}, "notes_on_the_results": {"notes": ["By Löwdin's projections, Cl1's p orbital along the axis of Vzz holds 1.95 electrons, and the two across it 1.72 each on average; Cl2's p orbital along the axis of Vzz holds 1.67 electrons, and the two across it 1.90 each on average; Cl3's p orbital along the axis of Vzz holds 1.95 electrons, and the two across it 1.73 each on average. These counts move charge from anions to cations, so they compare only between sites with like neighbours, and to about 0.03 electron. In our tests such counts followed large changes of a gradient, but not always those of about 10%."]}, "run_times": {"this_property": ["r²SCAN+rVV10 single point with electric field gradients (18 atoms, 96 k-points, spin-polarised): 57 s on 16 vCPUs (Intel Xeon).", "r²SCAN+rVV10 single point (18 atoms, 96 k-points, spin-polarised): 55 s on 16 vCPUs (Intel Xeon).", "Together these used 30 vCPU-minutes."]}}